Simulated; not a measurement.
{"series": "B on Y's site in different crystals", "what_changes": "the host, in order of its band gap", "about": "These values are gathered from the members' own records, and the series may have further members that aren't given here. A pair of members is compared in the methods that have both. The methods disagree on it if two put it in opposite orders, each by more than any stated margin, and it's otherwise too close to tell if one is within that margin. Signs are counted likewise. A percentage is null where the mean size is within the margin. Agreement between methods doesn't show that they're right.", "quantities": [{"quantity": "the donor level, at which it stops being positive, in eV below the conduction-band bottom", "methods_and_checks": ["Each member is one guest atom in a supercell at one k-point, corrected for the cell's size, and usually by a larger cell in r²SCAN, which in narrow gaps has four. With VASP its structures were searched for in PBEsol and relaxed in r²SCAN, with rVV10 where that is named. The hybrids HSE06 and DD-RSH-CAM, in our DFT code, start mainly from those and from each other's, and r²SCAN's levels are set against HSE06's band edges, so the three aren't independent. Spin–orbit coupling is left out. Where an element has several sites, members may be on different ones. A value that isn't settled is left out, and the members' own records have further doubts. On 104 measured levels r²SCAN was 14% of the gap off on average, which passed our mark. It missed on 3d metals on a site and in Ge. On 105 measured levels HSE06 was 13% of the gap off on average, which passed our mark. It missed on 3d metals on a site, on interstitials and in Ge. On 98 measured levels DD-RSH-CAM was 16% of the gap off on average, which passed our mark. It missed on 3d metals on a site, on interstitials, in Ge, on single acceptors, on interstitial hydrogen and on 3d metals. The tests of the method as it's run here weren't blind: the calculation, and our rules for which values count, were refined after results on those cases had been seen, though nothing was fitted to them. In earlier blind tests against measurement, all three passed our mark on hydrogen and missed it on single donors, and r²SCAN passed it on 3d metals and missed it on single acceptors. A level in the gap is never negative, so the tally of signs says nothing here."], "members": [{"member": "YAl3N4 (Cm)", "note": "It is (+2/0) in r²SCAN and HSE06.", "r²SCAN": 2.64, "HSE06": 2.63, "DD-RSH-CAM": 2.72}, {"member": "Y2O3 (Ia-3)", "note": "It rests on a trapped carrier's orbital in r²SCAN.", "r²SCAN": 4.28, "HSE06": 4.65, "DD-RSH-CAM": 4.69}, {"member": "Y3Al5O12 (Ia-3d)", "note": "It rests on a trapped carrier's orbital in r²SCAN.", "r²SCAN": 4.62, "HSE06": 5.23, "DD-RSH-CAM": 5.59}], "agreement": {"margin": 0.05, "all methods": {"on_each_member's_sign": {"agree": 3, "disagree": 0}, "on_each_pair's_order": {"agree": 3, "disagree": 0}}, "HSE06 against r²SCAN": {"on_each_member's_sign": {"agree": 3, "disagree": 0}, "on_each_pair's_order": {"agree": 3, "disagree": 0}, "mean_difference": 0.323, "mean_absolute_difference_as_percent_of_the_mean_size": 8.6, "mean_absolute_difference_in_changes_between_members_as_percent_of_their_mean_size": 31.3}, "DD-RSH-CAM against r²SCAN": {"on_each_member's_sign": {"agree": 3, "disagree": 0}, "on_each_pair's_order": {"agree": 3, "disagree": 0}, "mean_difference": 0.487, "mean_absolute_difference_as_percent_of_the_mean_size": 12.7, "mean_absolute_difference_in_changes_between_members_as_percent_of_their_mean_size": 44.9}}}, {"quantity": "formation energy from the elements at 0 K, with the Fermi level in mid-gap, in eV", "methods_and_checks": ["The guest comes from its element at 0 K, and any atom that it replaces returns to its own, so no compound limits their chemical potentials. The Fermi level is in the middle of HSE06's gap, and each method has its own lowest charge there. The elements have r²SCAN's structures and magnetic orders in each method, but for weak moments and moves worth under 0.05 eV, and any change that r²SCAN found in a larger supercell is added in each. Unless it's noted otherwise, the r²SCAN and rev-vdW-DF2 values are VASP's, shifted by our DFT code's difference from it on single points in r²SCAN. The HSE06 value comes from the same code and supercells as its levels, with no dispersion forces. The rev-vdW-DF2 value comes from single points in VASP on r²SCAN's structures and spins, at each charge within 0.5 eV of the lowest in r²SCAN. HSE06's and rev-vdW-DF2's formation energies haven't been checked against measurements."], "members": [{"member": "YAl3N4 (Cm)", "note": "HSE06's value rests on elemental Y, and a hybrid is poorly suited to a metal with partly filled d bands.", "r²SCAN": 0.91, "HSE06": 0.92, "rev-vdW-DF2": 0.66}, {"member": "Y2O3 (Ia-3)", "note": "HSE06's value rests on elemental Y, and a hybrid is poorly suited to a metal with partly filled d bands.", "r²SCAN": 5.56, "HSE06": 5.27, "rev-vdW-DF2": 5.38}, {"member": "Y3Al5O12 (Ia-3d)", "note": "HSE06's value rests on elemental Y, and a hybrid is poorly suited to a metal with partly filled d bands.", "r²SCAN": 6.95, "HSE06": 6.62, "rev-vdW-DF2": 6.76}], "agreement": {"margin": 0.1, "all methods": {"on_each_member's_sign": {"agree": 3, "disagree": 0}, "on_each_pair's_order": {"agree": 3, "disagree": 0}}, "HSE06 against r²SCAN": {"on_each_member's_sign": {"agree": 3, "disagree": 0}, "on_each_pair's_order": {"agree": 3, "disagree": 0}, "mean_difference": -0.203, "mean_absolute_difference_as_percent_of_the_mean_size": 4.7, "mean_absolute_difference_in_changes_between_members_as_percent_of_their_mean_size": 5.6}, "rev-vdW-DF2 against r²SCAN": {"on_each_member's_sign": {"agree": 3, "disagree": 0}, "on_each_pair's_order": {"agree": 3, "disagree": 0}, "mean_difference": -0.207, "mean_absolute_difference_as_percent_of_the_mean_size": 4.6, "mean_absolute_difference_in_changes_between_members_as_percent_of_their_mean_size": 1.2}}}]}